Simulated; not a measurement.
{"subject": "A step of wet etching: the Si–H bond of SiH(SiH₃)₂–H, attacked in water by HF₂⁻, with 3 further water molecules", "context": "The cluster is a free molecule that stands for one site of silicon, with no lattice to hold it. The etchant is met in buffered and dilute HF. Clusters and etchants are crossed systematically, so this needn't be a workable etch, and one step's rate isn't a film's etch rate.", "cluster_smiles": "[SiH3][SiH:1]([SiH3])[H:2]", "etchant_smiles": "[F-:3].F", "numbered_atoms": "1 is the centre, 2 leaves it, and 3 or an atom like it attacks. Protons on N, O, S and halogens are free to move, so the names are of the starting forms.", "total_charge": -1, "method": {"search": "A learned potential (OrbMol-v2), with a correction for the solvent that we fitted to DFT, searched at random for the complexes, intermediates and saddles, with protons passing directly or by way of the other molecules. It kept only paths on which the named etchant breaks the named bond, though a water may bind the centre too, and which leave the cluster's other bonds whole. So an attack by another of the molecules, on another bond or on a capping group may be faster. Most of that search ran on a quicker network that we taught to copy the potential, which then refined the lowest. All structures are closed shells, so no path by way of radicals, or of the solid's own electrons and holes, was searched.", "structures_and_vibrations": "B3LYP-D4 in PySCF, in a C-PCM continuum of water with SMD's radii (but at least 2 Å for metals), then converged the lowest candidates, followed each saddle downhill to both its ends by relaxations in short steps, and gave the vibrations, by differences of its forces. Its basis is def2-SVP on H to F, and def2-TZVP on heavier atoms without the main groups' f functions, with diffuse functions on N, chalcogens and halogens. Every structure, vibration and energy here is from DFT or beyond. ", "energies": "Final energies are single points by PySCF, in the def2-TZVPD basis with density fitting, in SMD's continuum of water at 25 °C, with SMD18's radii for Br and I and at least 2 Å for each metal. Elements past Kr have def2's scalar-relativistic core potentials, and there is no other relativity, no spin–orbit coupling and no counterpoise correction. The second continuum is C-PCM, with 1.2 times the van der Waals radii (1.32 Å for H, and at least 2.4 Å for metals) and no surface tensions. The values in a vacuum are on the same structures. There most ions with two or more negative charges don't bind their last electrons, which only the basis holds in. CCSD(T) is a composite estimate of its basis limit in a vacuum, with ωB97M-V's solvation energy added: Hartree–Fock in quadruple zeta, MP2's correlation extrapolated from triple and quadruple zeta (both by PySCF), and Psi4's DLPNO-CCSD(T) less its local MP2 in triple zeta, with its normal cut-offs, but for a tight one on pairs and looser ones on triples. The bases are jun-cc-pV(n+d)Z for H, B to F and Al to Cl, cc-pwCVnZ for the d block, and aug-cc-pwCVnZ less its highest diffuse shell for the heavier p block, with core potentials from Cu on. The d block's outer cores and the heavier p block's d shells are correlated, and other cores are frozen. On 14 small reactions of ours, the local approximation was 0.014 eV (0.6% of their mean size) from canonical CCSD(T) on average, and at most 0.04 eV (3%), and bound every complex a little too weakly.", "charges_and_bond_orders": "Charges, Wiberg's bond orders (both in intrinsic atomic orbitals) and frontier levels are ωB97M-V's in SMD. Atoms are numbered by their lines in that point's own structure, and angles are in degrees.", "free_energies": "A free energy adds to each method's energy the zero-point and thermal terms of a rigid rotor and harmonic oscillator, with Grimme's free-rotor entropy for soft modes, at 1 mol/L. Each state is the lowest arrangement that was found for it, with no symmetry number or entropy of conformers, so values are for one bond. Changes of conformer and of hydrogen bonds, the moves of protons away from an intermediate's centre or within the reactants' and products' complexes, and a metal's uptake of water are all taken to be fast.", "barriers_and_rates": "The barrier is the largest rise in free energy along the path, from the separate reactants, their complex, or any intermediate that is reached before that rise's top. B3LYP-D4, with estimated thermal terms, judges which minima off the path are so reached. But where such a minimum seemed deep enough to raise the barrier, and its way in lay within about 30 kJ/mol of that top, ωB97M-V at 25 °C settles it for all methods. Every method's barrier is along the path that is lowest by ωB97M-V, which needn't be its own lowest. Rates are Eyring's, with no tunnelling or recrossing. The continuum is that of pure water at 25 °C at every temperature, which is a rough stand-in for a hot or concentrated bath, and its own entropy is counted in the energy. Bringing molecules together costs a gas's entropy here, so a barrier from the separate reactants probably grows too fast with temperature, by roughly 15 kJ/mol in 100 K, and these rates give no reliable activation energy."}, "known_errors": "These calculations missed their check against measurements, in every method. On 31 measured rates of molecules in water, ωB97M-V's barriers are 13 kJ/mol (17%) off on average, which is over a hundredfold in rate. It orders 49 of 53 clearly different pairs of molecules' rates rightly, but its differences are about as far off as the measured ones are large. Against 19 etch rates of Si, Ge and their compounds, each taken as one site's barrier, it's 27 kJ/mol (30%) off, and orders only 16 of 21 clear pairs rightly, so it doesn't predict selectivities. Its 22 activation energies are 30 kJ/mol (51%) too low on average. No molecule tested an oxidation, fluoride's attack on Si, or any bond of Si or Ge but Si–O, and nothing tested HfO₂, ZrO₂, a low-k film or any III–V compound but AlN. For Si–Si and Si–H bonds, ωB97M-V's barriers are 4 kJ/mol (5%) off on average against five etch rates of silicon, in baths with no oxidant. In our own tests, three new searches in place of the one, with an earlier and less thorough way of following them up, moved 102 barriers by 4 kJ/mol (6%) on average, 13 of them by over 10, and by at most 26. Converging and vibrating the structures again in a triple-zeta basis on every atom moved 21 smaller cases' barriers by 1.2 kJ/mol (1.4%) on average, and by at most 4. The forces leave out the grid's response. Adding it, on a finer grid, moved 34 structures' free energies by 0.3 kJ/mol on average (0.4% of a typical barrier), and by at most 3.", "separate_reactants": {"about": "The zero of every level is the cluster alone at 1 mol/L, and the etchant together with its waters at 1 mol/L, each in the continuum. The etchant's waters are arranged as in a further search, for forms with fewer hydrogen bonds, whose softer vibrations lower the free energy. ", "cluster": {"centre": "Si2", "centre's_charge": 0.2, "centre's_neighbours": [{"atoms": "Si2–H7", "group": "H, which leaves", "length_ang": 1.489, "bond_order": 0.96, "charge": -0.11}, {"atoms": "Si2–Si1", "group": "SiH₃", "length_ang": 2.347, "bond_order": 1.01, "charge": 0.4, "angle_from_the_leaving_atom": 110}, {"atoms": "Si2–Si3", "group": "SiH₃", "length_ang": 2.348, "bond_order": 1.01, "charge": 0.4, "angle_from_the_leaving_atom": 110}, {"atoms": "Si2–H8", "group": "H", "length_ang": 1.489, "bond_order": 0.96, "charge": -0.11, "angle_from_the_leaving_atom": 108}], "highest_filled_eV": -9.796, "lowest_empty_eV": 1.121}, "etchant_with_its_waters": {"molecules": "HF₂⁻ + 3 H₂O", "highest_filled_eV": -11.33, "imaginary_modes_counted_as_real_per_cm": ["52i"]}}, "mechanism": "associative: the centre takes a new group, and the bond breaks afterwards", "lowest_path_found": [{"point": "the reactants' complex", "molecules": "Si₃H₈ + HF₂⁻ + 3 H₂O", "free_energy_at_25_C_kJ_per_mol": {"ωB97M-V": 39.8, "PBE0-D3(BJ)": 37.7, "r²SCAN-D4": 35.8, "LC-ωPBE-D3(BJ)": 40.2, "CCSD(T)": 45.5, "ωB97M-V in C-PCM": 40.2}, "energy_without_thermal_terms_by_ωB97M-V_kJ_per_mol": -22.5, "centre": "Si2", "centre's_charge": 0.19, "centre's_neighbours": [{"atoms": "Si2–H4", "group": "H, which leaves", "length_ang": 1.49, "bond_order": 0.96, "charge": -0.11}, {"atoms": "Si2–Si1", "group": "SiH₃", "length_ang": 2.347, "bond_order": 1.01, "charge": 0.39, "angle_from_the_leaving_atom": 109}, {"atoms": "Si2–Si3", "group": "SiH₃", "length_ang": 2.347, "bond_order": 1.01, "charge": 0.4, "angle_from_the_leaving_atom": 109}, {"atoms": "Si2–H13", "group": "H", "length_ang": 1.484, "bond_order": 0.96, "charge": -0.11, "angle_from_the_leaving_atom": 108}]}, {"point": "saddle 1", "what": "Between the two ends of its descents, Si2–F5 forms, H17 moves from O9 to F6 and H23 moves from F5 to O9.", "unstable_mode_per_cm": "146i", "that_mode_mostly_changes": ["Si2–F5", "O9–H17", "F6–H17", "F5–H23"], "free_energy_at_25_C_kJ_per_mol": {"ωB97M-V": 80.5, "PBE0-D3(BJ)": 78.5, "r²SCAN-D4": 72.0, "LC-ωPBE-D3(BJ)": 86.2, "CCSD(T)": 96.6, "ωB97M-V in C-PCM": 76.9}, "energy_without_thermal_terms_by_ωB97M-V_kJ_per_mol": 13.4, "centre": "Si2", "centre's_charge": 0.41, "centre's_neighbours": [{"atoms": "Si2–H4", "group": "H, which leaves", "length_ang": 1.487, "bond_order": 0.92, "charge": -0.15}, {"atoms": "Si2–Si1", "group": "SiH₃", "length_ang": 2.42, "bond_order": 0.89, "charge": 0.24, "angle_from_the_leaving_atom": 96}, {"atoms": "Si2–Si3", "group": "SiH₃", "length_ang": 2.341, "bond_order": 0.99, "charge": 0.35, "angle_from_the_leaving_atom": 119}, {"atoms": "Si2–F5", "group": "F", "length_ang": 2.099, "bond_order": 0.19, "charge": -0.7, "hydrogen_bonds_accepted": 1, "angle_from_the_leaving_atom": 83}, {"atoms": "Si2–H13", "group": "H", "length_ang": 1.486, "bond_order": 0.93, "charge": -0.15, "angle_from_the_leaving_atom": 119}], "other_changing_bonds": [{"atoms": "F5–H23", "length_ang": 1.467, "bond_order": 0.18}, {"atoms": "F6–H17", "length_ang": 1.152, "bond_order": 0.4}, {"atoms": "O9–H17", "length_ang": 1.199, "bond_order": 0.43}, {"atoms": "O9–H23", "length_ang": 1.024, "bond_order": 0.66}]}, {"point": "intermediate 1", "what": "an adduct", "molecules": "Si₃H₈F⁻ + HF + 3 H₂O", "free_energy_at_25_C_kJ_per_mol": {"ωB97M-V": 73.6, "PBE0-D3(BJ)": 72.8, "r²SCAN-D4": 67.1, "LC-ωPBE-D3(BJ)": 82.6, "CCSD(T)": 87.8, "ωB97M-V in C-PCM": 69.5}, "energy_without_thermal_terms_by_ωB97M-V_kJ_per_mol": 5.9, "centre": "Si2", "centre's_charge": 0.48, "centre's_neighbours": [{"atoms": "Si2–H4", "group": "H, which leaves", "length_ang": 1.492, "bond_order": 0.91, "charge": -0.17}, {"atoms": "Si2–Si1", "group": "SiH₃", "length_ang": 2.344, "bond_order": 0.97, "charge": 0.33, "angle_from_the_leaving_atom": 120}, {"atoms": "Si2–Si3", "group": "SiH₃", "length_ang": 2.457, "bond_order": 0.84, "charge": 0.2, "angle_from_the_leaving_atom": 92}, {"atoms": "Si2–F5", "group": "F", "length_ang": 1.928, "bond_order": 0.26, "charge": -0.68, "hydrogen_bonds_accepted": 1, "angle_from_the_leaving_atom": 86}, {"atoms": "Si2–H13", "group": "H", "length_ang": 1.491, "bond_order": 0.91, "charge": -0.16, "angle_from_the_leaving_atom": 120}]}, {"point": "saddle 2", "what": "Between the two ends of its descents, Si2–H4 breaks and H17 moves from F6 to H4.", "unstable_mode_per_cm": "143i", "that_mode_mostly_changes": ["H4–H17", "F6–H17", "Si2–H4"], "free_energy_at_25_C_kJ_per_mol": {"ωB97M-V": 86.5, "PBE0-D3(BJ)": 83.7, "r²SCAN-D4": 73.8, "LC-ωPBE-D3(BJ)": 92.7, "CCSD(T)": 99.9, "ωB97M-V in C-PCM": 85.0}, "energy_without_thermal_terms_by_ωB97M-V_kJ_per_mol": 23.5, "centre": "Si2", "centre's_charge": 0.57, "centre's_neighbours": [{"atoms": "Si2–H4", "group": "H₂, which leaves", "length_ang": 1.853, "bond_order": 0.35, "charge": -0.29}, {"atoms": "Si2–Si1", "group": "SiH₃", "length_ang": 2.339, "bond_order": 0.97, "charge": 0.36, "angle_from_the_leaving_atom": 81}, {"atoms": "Si2–Si3", "group": "SiH₃", "length_ang": 2.339, "bond_order": 0.97, "charge": 0.38, "angle_from_the_leaving_atom": 78}, {"atoms": "Si2–F5", "group": "F", "length_ang": 1.74, "bond_order": 0.42, "charge": -0.64, "hydrogen_bonds_accepted": 1, "angle_from_the_leaving_atom": 178}, {"atoms": "Si2–H13", "group": "H", "length_ang": 1.482, "bond_order": 0.92, "charge": -0.15, "angle_from_the_leaving_atom": 86}], "other_changing_bonds": [{"atoms": "H4–H17", "length_ang": 1.04, "bond_order": 0.37}, {"atoms": "F6–H17", "length_ang": 1.123, "bond_order": 0.42}]}, {"point": "the products' complex", "molecules": "Si₃H₇F₂⁻ + H₂ + 3 H₂O", "free_energy_at_25_C_kJ_per_mol": {"ωB97M-V": -35.3, "PBE0-D3(BJ)": -15.2, "r²SCAN-D4": -31.4, "LC-ωPBE-D3(BJ)": -21.7, "CCSD(T)": -24.5, "ωB97M-V in C-PCM": -39.0}, "energy_without_thermal_terms_by_ωB97M-V_kJ_per_mol": -81.3, "centre": "Si2", "centre's_charge": 0.79, "centre's_neighbours": [{"atoms": "Si2–H4", "group": "H₂, which leaves", "length_ang": 3.807, "bond_order": 0, "charge": 0.0}, {"atoms": "Si2–Si1", "group": "SiH₃", "length_ang": 2.353, "bond_order": 0.96, "charge": 0.34}, {"atoms": "Si2–Si3", "group": "SiH₃", "length_ang": 2.349, "bond_order": 0.96, "charge": 0.34}, {"atoms": "Si2–F5", "group": "F", "length_ang": 1.934, "bond_order": 0.31, "charge": -0.64, "hydrogen_bonds_accepted": 2}, {"atoms": "Si2–F6", "group": "F", "length_ang": 1.746, "bond_order": 0.45, "charge": -0.68, "hydrogen_bonds_accepted": 0}, {"atoms": "Si2–H13", "group": "H", "length_ang": 1.485, "bond_order": 0.91, "charge": -0.17}]}], "barrier": {"at_25_C_kJ_per_mol": {"ωB97M-V": 86.5, "PBE0-D3(BJ)": 83.7, "r²SCAN-D4": 73.8, "LC-ωPBE-D3(BJ)": 92.7, "CCSD(T)": 99.9, "ωB97M-V in C-PCM": 85.0}, "range_over_the_methods_kJ_per_mol": 26.1, "that_range_as_percent_of_ωB97M-V's_barrier": 30, "by_ωB97M-V_it_runs": "from the separate reactants to saddle 2", "its_parts_by_ωB97M-V_kJ_per_mol": {"energy_in_a_vacuum": -22.9, "the_continuum": 46.4, "zero_point_energy": 3.8, "thermal_enthalpy": -4.1, "minus_T_times_entropy": 63.3}, "the_same_rise_by_the_structures'_B3LYP-D4_kJ_per_mol": 101.7}, "rates": [{"celsius": 25, "barrier_by_ωB97M-V_kJ_per_mol": 86.5, "log10_of_the_rate_per_second_with_1_mol_per_L_of_etchant": {"ωB97M-V": -2.4, "PBE0-D3(BJ)": -1.9, "r²SCAN-D4": -0.1, "LC-ωPBE-D3(BJ)": -3.5, "CCSD(T)": -4.7, "ωB97M-V in C-PCM": -2.1}, "log10_of_the_dilute_rate_constant_from_the_separate_reactants_by_ωB97M-V_L_per_mol_s": -2.4}, {"celsius": 80, "barrier_by_ωB97M-V_kJ_per_mol": 97.6, "log10_of_the_rate_per_second_with_1_mol_per_L_of_etchant": {"ωB97M-V": -1.6, "PBE0-D3(BJ)": -1.2, "r²SCAN-D4": 0.3, "LC-ωPBE-D3(BJ)": -2.5, "CCSD(T)": -3.6, "ωB97M-V in C-PCM": -1.4}}], "net_reaction": {"about": "That bond's reaction with the neutral reagent, between separate molecules in the continuum with no explicit water, each at 1 mol/L but for water, which is pure. Against eight measured equilibria, ωB97M-V's net reactions are 28 kJ/mol (109%) too favourable for the four in which HF replaces a borate's OH, and 6 (47%) off on average for the rest. Against the NBS tables (Wagman et al., J. Phys. Chem. Ref. Data 11, Suppl. 2, 1982), ωB97M-V in SMD hydrates a lone HF 14 kJ/mol (43%) too weakly, and a water 4 kJ/mol (16%) too strongly, which by itself makes the side with HF too high.", "smiles": "F + [SiH3][SiH2][SiH3] >> F[SiH]([SiH3])[SiH3] + [H][H]", "free_energy_at_25_C_kJ_per_mol": {"ωB97M-V": -73.3, "PBE0-D3(BJ)": -63.7, "r²SCAN-D4": -78.0, "LC-ωPBE-D3(BJ)": -67.9, "CCSD(T)": -70.8, "ωB97M-V in C-PCM": -77.9}, "energy_without_thermal_terms_by_ωB97M-V_kJ_per_mol": -69.1}, "starts_in_the_search": 10026, "series": ["Si–H, with H or SiH₃ on the centre, in which what changes is the number of SiH₃ groups on the centre", "MH–H with two M′H₃ groups, in which what changes is the elements M and M′", "SiH(SiH₃)₂–H with each etchant"], "structures_ang": {"the separate cluster": ["Si 0.111 -1.782 0.814", "Si -0.860 0.305 0.353", "Si 0.521 1.559 -1.073", "H 0.327 -2.533 -0.451", "H 1.427 -1.596 1.481", "H -0.759 -2.597 1.703", "H -2.189 0.105 -0.289", "H -1.071 1.049 1.626", "H -0.070 2.893 -1.359", "H 0.709 0.839 -2.360", "H 1.854 1.757 -0.445"], "the reactants' complex": ["Si 0.401 1.424 2.507", "Si 1.397 -0.213 1.152", "Si 0.438 -2.308 1.598", "H 2.853 -0.272 1.459", "F 1.059 1.984 -2.744", "F 0.983 -0.229 -3.308", "O -2.186 0.189 -0.418", "O -0.796 -1.616 -1.935", "O -0.844 2.608 -0.881", "H 0.924 2.783 2.203", "H 0.692 1.121 3.935", "H -1.073 1.428 2.327", "H 1.244 0.131 -0.283", "H -1.038 -2.247 1.431", "H 0.976 -3.362 0.698", "H 0.730 -2.700 3.003", "H 1.026 0.903 -3.020", "H -1.693 -0.494 -0.939", "H -2.139 -0.112 0.502", "H -0.130 -1.110 -2.468", "H -1.369 -2.044 -2.589", "H -1.303 1.759 -0.692", "H -0.153 2.376 -1.537"], "saddle 1": ["Si 2.055 -3.090 0.009", "Si 0.053 -1.949 0.747", "Si 1.136 0.052 1.298", "H -0.664 -2.057 -0.551", "F -1.744 -1.051 1.356", "F -2.120 2.874 0.673", "O 0.040 3.268 -0.873", "O -0.623 0.930 -2.159", "O -2.484 0.731 -0.220", "H 3.137 -3.199 1.041", "H 1.807 -4.506 -0.423", "H 2.723 -2.451 -1.171", "H -0.294 -2.905 1.831", "H 2.138 -0.223 2.369", "H 1.905 0.545 0.119", "H 0.277 1.170 1.771", "H -2.316 1.814 0.266", "H -0.743 3.234 -0.272", "H -0.088 4.064 -1.412", "H 0.096 0.284 -2.086", "H -0.263 1.770 -1.779", "H -1.833 0.690 -0.975", "H -2.196 0.003 0.441"], "intermediate 1": ["Si 0.031 1.678 -0.184", "Si 1.580 0.355 -1.344", "Si 0.633 0.981 -3.523", "H 1.294 -1.091 -1.579", "F 2.389 -0.206 0.314", "F 0.022 -0.474 3.625", "O -1.449 -1.938 0.468", "O 0.897 -1.694 1.794", "O -2.420 -0.237 2.405", "H 0.108 1.673 1.304", "H 0.172 3.098 -0.621", "H -1.356 1.267 -0.549", "H 2.920 0.911 -1.687", "H 0.641 2.446 -3.861", "H -0.798 0.576 -3.745", "H 1.357 0.352 -4.682", "H 1.504 -1.121 1.239", "H -1.907 -1.310 1.080", "H -1.451 -1.500 -0.397", "H 0.094 -1.853 1.227", "H 0.453 -1.016 2.801", "H -1.605 -0.266 2.953", "H -3.111 -0.629 2.960"], "saddle 2": ["Si 0.987 -1.206 1.180", "Si -1.048 -0.537 0.243", "Si -2.989 -0.986 1.468", "H -0.930 0.693 1.624", "F -1.198 -1.721 -1.023", "F 0.092 2.586 1.402", "O 1.277 2.739 -1.019", "O 2.486 0.436 -1.906", "O 0.815 -1.510 -2.979", "H 1.610 -2.379 0.502", "H 1.982 -0.101 1.164", "H 0.762 -1.581 2.604", "H -1.061 0.639 -0.660", "H -3.874 0.212 1.504", "H -3.800 -2.120 0.938", "H -2.624 -1.317 2.873", "H -0.439 1.601 1.502", "H 0.568 2.971 -1.638", "H 0.834 2.682 -0.140", "H 2.039 1.243 -1.548", "H 3.036 0.112 -1.178", "H 1.387 -0.821 -2.569", "H 0.088 -1.634 -2.342"], "the products' complex": ["Si 1.882 0.488 0.887", "Si 0.675 0.773 -1.113", "Si -1.098 2.312 -1.174", "H -0.187 2.085 -4.582", "F -0.641 -0.391 -0.306", "F 1.850 1.820 -1.870", "O -0.196 -2.972 0.208", "O -0.400 -2.596 2.930", "O -1.835 -0.267 2.162", "H 3.232 1.121 0.863", "H 2.079 -0.953 1.214", "H 1.145 1.087 2.036", "H 0.792 -0.263 -2.171", "H -1.574 2.609 0.208", "H -2.270 1.766 -1.918", "H -0.751 3.618 -1.803", "H -1.378 -1.045 2.548", "H -0.331 -2.031 -0.057", "H 0.698 -3.192 -0.096", "H -0.248 -2.803 1.976", "H 0.470 -2.330 3.265", "H -0.456 1.382 -4.467", "H -1.457 -0.215 1.260"]}, "run_times": ["search by a learned potential (OrbMol-v2) plus a model of solvation, 4 runs (11 to 23 atoms): 21 to 1,510 s each on 16 vCPUs (AMD EPYC).", "convergence of saddles, with the descents to their ends, by B3LYP-D4 in C-PCM water, in PySCF, 3 runs (23 atoms): 463 to 855 s each on 8 vCPUs (AMD EPYC).", "relaxation of the lowest candidates by B3LYP-D4 in C-PCM water, in PySCF, 3 runs (23 atoms): 254 to 355 s each on 8 vCPUs (AMD EPYC).", "vibrations by B3LYP-D4 in C-PCM water, in PySCF, 5 runs (23 atoms): 373 to 558 s each on 16 vCPUs (AMD EPYC).", "relaxation of the lowest candidates by B3LYP-D4 in C-PCM water, in PySCF, 5 runs (2 to 12 atoms): 12 to 105 s each on 4 vCPUs (AMD EPYC).", "vibrations by B3LYP-D4 in C-PCM water, in PySCF, 5 runs (2 to 12 atoms): 4 to 189 s each on 4 vCPUs (AMD EPYC).", "search by a learned potential (OrbMol-v2) plus a model of solvation, 2 runs (2 atoms): 11 to 13 s each on 4 vCPUs (AMD EPYC).", "def2-TZVPD single points in PySCF, in four functionals in SMD water, and in ωB97M-V also in C-PCM and a vacuum, 10 runs (2 to 23 atoms): 5 to 566 s each on 4 vCPUs (AMD EPYC, Intel Xeon)."]}